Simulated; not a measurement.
{"formula": "Ba3(PO4)2", "space_group": "R-3m", "property": "effective masses", "method": {"name": "r²SCAN without spin–orbit coupling or phonons, as the bare bands' conductivity masses, averaged over each edge's carriers at 300 K", "program": "The DFT code and BoltzTraP2 26.3.1"}, "notes": ["A carrier's mass is the harmonic mean over directions.", "The distance to the next band is the least at one k-point, among the states within 0.1 eV of the edge.", "Coordinates of k are in the reciprocal axes of the conventional cell.", "The remaining notes are on the crystal's structure and ground state.", "The gap in r²SCAN is typically 20 to 30% too narrow, by our tests."], "caution": "Some of these results are doubtful; see the notes after them.", "values": {"electron_mass_mₑ": 1.3, "electron_masses_by_direction_mₑ": {"in the ab plane": 1.5, "along c": 0.99}, "electron_density_of_states_mass_mₑ": 3.3, "effective_density_of_conduction_states_at_300_K_per_cm3": 1.5e+20, "conduction_bottom_at": "near k = (0.17, 0, 1.47)", "distance_to_the_next_conduction_band_eV": 0.0, "hole_mass_mₑ": 3.1, "hole_masses_by_direction_mₑ": {"in the ab plane": 4.9, "along c": 1.8}, "hole_density_of_states_mass_mₑ": 5.0, "effective_density_of_valence_states_at_300_K_per_cm3": 2.8e+20, "valence_top_at": "zone-boundary point k = (0, 0, 1.5)", "distance_to_the_next_valence_band_eV": 0.0}, "structure": {"cell": {"a": 5.612, "c": 21.065}, "sites": [["Ba", "3a", 0, 0, 0], ["Ba", "6c", 0, 0, 0.2088], ["P", "6c", 0, 0, 0.4075], ["O", "6c", 0, 0, 0.3345], ["O", "18h", 0.1501, 0.8499, 0.5674]], "relaxed_in": "r²SCAN", "starting_structure": "a measured one from the Crystallography Open Database"}, "ground_state": {"method": "r²SCAN", "program": "dft", "energy_above_hull_meV_per_atom": 0, "magnetic_order": "none"}, "notes_on_the_results": {"notes": ["Two bands meet at the valence top."], "on_the_method": {"known_error": "We have no test on bands as narrow as its holes', whose masses depend strongly on the functional, and whose real carriers often hop as small polarons, while in our tests the electrons' masses of 12 semiconductors were 8% off HSE06's."}}, "run_times": {"this_property": ["r²SCAN single point with band energies, 2 runs (13 atoms, 4×4×4 k-mesh): 4 s (bands at 1 k-point) and 7 s (bands at 40 k-points) on 4 vCPUs (AMD EPYC).", "r²SCAN single point with band energies, 4 runs (13 atoms, 4×4×4 k-mesh): from 7 s (bands at 226 k-points) to 9 s (bands at 320 k-points) on 16 vCPUs (AMD EPYC), summing to 31 s.", "BoltzTraP2, band interpolation and Boltzmann transport (13 atoms, 7 bands, 461 irreducible k-points): 6 s on 4 vCPUs (AMD EPYC).", "Together these used 9.4 vCPU-minutes."]}}